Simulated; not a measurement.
{"formula": "SrMg3Pd2", "space_group": "P6/mmm", "property": "magnetic ground state among collinear orders", "method": {"name": "r²SCAN", "program": "dft", "known_error": "On metals with no moment on V to Ni or in an f shell in our tests, it told rightly whether a magnet has a net moment or is an antiferromagnet in 4 of 7, gave moments to 7 of 18 that have no magnetic order, and made weak magnets' moments several times too large. Its competing phases and elements may have used any of our builds. Put on one zero, their energies agreed within 0.13 meV per atom in nine of ten, but about one magnetic run in fifty ended in another state."}, "notes": ["The moments are spins alone, and a site's is that within a sphere whose radius is about 0.4 of its atom's shortest bond.", "The polarisation is averaged over about 0.1 eV."], "caution": "Some of these results are doubtful; see the notes after them.", "structure": {"cell": {"a": 6.007, "c": 4.222}, "sites": [["Sr", "1a", 0, 0, 0], ["Mg", "3g", 0.5, 0, 0.5], ["Pd", "2c", "1/3", "2/3", 0]], "relaxed_in": "r²SCAN", "starting_structure": "a calculated one from the Alexandria database"}, "values": {"magnetic_order": "ferromagnetic", "kind_of_order_is_decided_in_this_method": false, "net_moment_μB_per_formula_unit": 0.41, "magnetisation_T": 0.036, "site_moments_μB": {"Sr": 0.07, "Pd": 0.04}, "spin_polarisation_at_fermi_level_percent": 4, "list_of_orders": [{"order": "parallel spins", "energy_meV_per_magnetic_atom": -1.1}, {"order": "no moments", "energy_meV_per_magnetic_atom": 0}]}, "ground_state": {"method": "r²SCAN", "program": "dft", "energy_above_hull_meV_per_atom": 40}, "notes_on_the_results": {"notes": ["By their coarse meshes of k-points, the list's energies can be several meV off.", "Another structure of this formula, one from Alexandria in space group P6/mmm too but with its atoms arranged differently, lies 30 meV per atom below the crystal.", "The magnetic order is undecided, since no order with opposed spins was tried. The values are for parallel spins. DFT often gives a metal weak moments that the real one lacks, so this one's may not be real.", "This is the lowest state found from two collinear starts. The list's distances and energies, per Pd, are from rougher runs with fewer k-points, on the structure relaxed from parallel spins. With the full k-points, and relaxed only where that promised a gain, the best other state lies 9.3 meV per Pd higher. Most of the moment lies outside the spheres of the atoms that count as magnetic, so these energies aren't couplings between those atoms' spins."]}}